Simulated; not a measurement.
{"formula": "CsNa3U4Mo2O20", "space_group": "P-1", "property": "relaxed structure and formation energy", "method": {"name": "r²SCAN", "program": "dft", "known_error": "On compounds of Pa to Cm in our tests, with or without rVV10, it missed over 50 measured formation enthalpies by 0.07 to 0.08 eV per atom and 147 volumes by 2.2% on average."}, "notes": ["A learned potential took the relaxation's first steps, and DFT finished it. No distortion of lower symmetry was looked for, except any that an order of spins or orbitals brings, so the crystal may be unstable against one.", "The values with spin–orbit coupling rest on a further run, with no atom moved. All the others leave it out. With Pa to Cm we haven't tested the coupling's effect on the formation energy against measurement, and it can differ much between functionals and between programs.", "The hull is built from a list of measured and predicted phases of these elements, in the same method. Most of those were relaxed by a learned potential and then loosely by DFT, which in a few left the potential's cell as it was.", "In our tests the cohesive energies of 22 transition metals missed by 0.4 eV per atom on average, and a compound carries its elements' errors in proportion.", "In our tests the cohesive energies of Th to Cm missed by up to 1 eV per atom.", "A label such as Na1 counts that element's sites, in the structure's order.", "Our list of phases has no other structure of this formula, so none was compared.", "Uranium has no stable isotope, so this crystal is radioactive.", "Where empty 5f levels set the gap, that in r²SCAN can be far narrower than a hybrid functional's, and we haven't tested it against measurement.", "With spin–orbit coupling a gap in r²SCAN is usually too narrow, so it needn't be nearer the real one than the gap without."], "values": {"formation_energy_eV_per_atom": -2.81, "energy_above_hull_meV_per_atom": 0, "cohesive_energy_eV_per_atom": 5.94, "band_gap_eV": 2.16, "gap_is_direct": false, "least_direct_gap_eV": 2.19, "density_g_per_cm3": 5.64, "volume_Å3_per_atom": 16.36, "magnetic_order": "none", "formation_energy_with_spin_orbit_eV_per_atom": -2.829, "band_gap_with_spin_orbit_eV": 1.73, "least_direct_gap_with_spin_orbit_eV": 1.73, "dimensions_of_bonding": 3, "is_polar": false, "nearest_neighbours_Å": {"Mo–O": 1.71, "U–O": 1.81, "Na–O": 2.32, "Cs–O": 2.95}, "neighbours": {"Cs": "8 O (2 at 2.95 and 6 at 3.43 to 3.50 Å, the nearest two 180° apart) [2 more O at 3.75 Å]", "Na1": "8 O (2 at 2.32 and 6 at 2.62 to 2.96 Å, the nearest two 180° apart)", "Na2": "7 O at 2.41 to 2.68 Å", "U1 and U2": "7 O (2 at 1.81 to 1.85 and 5 at 2.16 to 2.60 Å, the nearest two 176 to 177° apart)", "Mo": "5 O (4 at 1.71 to 1.83 and 1 at 2.42 Å)", "O1": "1 Mo at 1.71 Å, 1 Na at 2.63 Å and 1 Cs at 3.49 Å", "O2": "1 U at 1.83 Å and 2 Na at 2.41 and 2.80 Å", "O3": "1 U at 1.85 Å and 3 Na (1 at 2.55, 1 at 2.62 and 1 at 2.68 Å)", "O4": "1 U at 1.84 Å and 2 Na at 2.32 and 2.50 Å", "O5": "1 U at 1.81 Å, 1 Na at 2.62 Å and 1 Cs at 2.95 Å", "O6": "1 Mo at 1.77 Å, 1 U at 2.37 Å and 1 Cs at 3.43 Å", "O7": "2 Mo at 1.83 and 2.42 Å, 1 U at 2.42 Å and 1 Cs at 3.50 Å", "O8": "3 U (1 at 2.16, 1 at 2.27 and 1 at 2.28 Å) and 1 Na at 2.51 Å", "O9": "3 U (1 at 2.22, 1 at 2.25 and 1 at 2.39 Å) and 1 Na at 2.96 Å", "O10": "1 Mo at 1.81 Å and 2 U at 2.46 and 2.60 Å"}, "shortest_distances_of_other_pairs_Å": {"Mo–Mo": 3.45, "Na–U": 3.61, "Na–Mo": 3.63, "U–U": 3.71, "U–Mo": 3.75, "Na–Na": 3.92}, "lowest_mixture_of_other_formulas": [{"formula": "Cs2Na8U8Mo5O44", "space_group": "I222", "share_of_atoms": 0.798, "formation_energy_eV_per_atom": -2.754, "structure_is_from": "the Materials Project"}, {"formula": "UO3", "space_group": "I4/mmm", "share_of_atoms": 0.105, "formation_energy_eV_per_atom": -3.24, "structure_is_from": "our own calculations"}, {"formula": "Cs4U3Mo3O20", "space_group": "P1", "share_of_atoms": 0.071, "formation_energy_eV_per_atom": -2.7, "structure_is_from": "the Materials Project"}, {"formula": "Na2U2O7", "space_group": "C2/m", "share_of_atoms": 0.026, "formation_energy_eV_per_atom": -3.025, "structure_is_from": "the Materials Project"}], "energy_above_that_mixture_meV_per_atom": -1}, "structure": {"cell": {"a": 6.509, "b": 6.915, "c": 11.394, "alpha": 84.61, "beta": 76.43, "gamma": 80.3}, "sites": [["Cs", "1a", 0, 0, 0], ["Na", "1b", 0, 0, 0.5], ["Na", "2i", 0.0559, 0.4773, 0.6663], ["U", "2i", 0.462, 0.7641, 0.2454], ["U", "2i", 0.4932, 0.258, 0.4345], ["Mo", "2i", 0.3928, 0.3214, 0.1008], ["O", "2i", 0.1249, 0.4041, 0.116], ["O", "2i", 0.1741, 0.7703, 0.3002], ["O", "2i", 0.1978, 0.3081, 0.4675], ["O", "2i", 0.2129, 0.7871, 0.6084], ["O", "2i", 0.2528, 0.2474, 0.8149], ["O", "2i", 0.4085, 0.0635, 0.1289], ["O", "2i", 0.4379, 0.6618, 0.0521], ["O", "2i", 0.4565, 0.4214, 0.6033], ["O", "2i", 0.4653, 0.9574, 0.3929], ["O", "2i", 0.4837, 0.3895, 0.2271]], "relaxed_in": "r²SCAN", "before_relaxation": {"source": "a calculated one from the Materials Project", "space_group": "P-1", "cell": {"a": 6.73, "b": 6.928, "c": 11.589, "alpha": 84.02, "beta": 77.13, "gamma": 81.14}, "sites": [["Cs", "1a", 0, 0, 0], ["Na", "1b", 0, 0, 0.5], ["Na", "2i", 0.0551, 0.4778, 0.6678], ["U", "2i", 0.4613, 0.7671, 0.2472], ["U", "2i", 0.492, 0.2581, 0.4373], ["Mo", "2i", 0.3915, 0.3301, 0.1018], ["O", "2i", 0.1278, 0.4028, 0.1142], ["O", "2i", 0.1794, 0.7725, 0.2984], ["O", "2i", 0.204, 0.3015, 0.4731], ["O", "2i", 0.22, 0.781, 0.6038], ["O", "2i", 0.2576, 0.2461, 0.8089], ["O", "2i", 0.4118, 0.0676, 0.1332], ["O", "2i", 0.4451, 0.6584, 0.0533], ["O", "2i", 0.4691, 0.4202, 0.6017], ["O", "2i", 0.4702, 0.9582, 0.392], ["O", "2i", 0.4718, 0.3953, 0.2329]]}}, "notes_on_the_results": {"notes": ["Through its 8 O, Na1 shares edges with 4 Na and 6 U. Through its 7 O, Na2 shares edges with 3 Na and 3 U, and corners with 2 U and 1 Mo. Through its 7 O, U1 shares edges with 2 Na, 2 U and 1 Mo, and corners with 1 Na, 1 U and 2 Mo. Through its 7 O, U2 shares edges with 4 Na and 4 U, and corners with 1 Na, 1 U and 1 Mo. Through its 5 O, Mo shares edges with 1 U and 1 Mo, and corners with 1 Na and 3 U. That count leaves out Cs.", "The formation energy is relative to bcc Cs, bcc Na, α-U, bcc Mo and O₂ molecules.", "The relaxed crystal is itself among the listed phases, one from the Materials Project, and the Materials Project or the COD lists a sample in its space group.", "No moments survive from a start with parallel spins.", "The band gap is indirect, from Γ to a point near k = (0.4, 0.25, 0.32). The least direct gap lies at Γ. Here k is in the reciprocal axes of the conventional cell."]}, "run_times": {"relaxation_and_ground_state": ["The learned potential PET-OMat, first guess at the structure, which DFT may not use (30 atoms): 13 s on 4 vCPUs (Intel Xeon).", "r²SCAN single point, 2 runs (30 atoms): 34 s (24 k-points, spin-polarised) and 60 s (90 k-points) on 16 vCPUs (AMD EPYC).", "r²SCAN single point (30 atoms, 18 k-points): 50 s on 4 vCPUs (AMD EPYC).", "r²SCAN relaxation (30 atoms, 24 k-points, 14 steps): 2.5 min on 16 vCPUs (AMD EPYC).", "r²SCAN single point with band energies, 2 runs (30 atoms, 24 k-points): 40 s (bands at 104 k-points) and 42 s (bands at 53 k-points) on 16 vCPUs (AMD EPYC).", "r²SCAN+SOC single point with band energies, 2 runs (30 atoms, 18 k-points): 4.1 min (bands at 14 k-points) and 47 min (with a search for the band edges over many further k-points) on 16 vCPUs (AMD EPYC).", "Together these used 15 vCPU-hours."]}}